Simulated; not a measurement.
{"formula": "Ba4SbTe2", "space_group": "I4_1/amd", "property": "relaxed structure and formation energy", "method": {"name": "r²SCAN+rVV10", "program": "dft", "known_error": "On compounds with a large volume per atom in our tests, it missed measured formation enthalpies by 0.06 eV per atom and volumes by 1.7% on average. Its competing phases and elements may have used any of our builds. Put on one zero, their energies agreed within 0.13 meV per atom in nine of ten, but about one magnetic run in fifty ended in another state."}, "notes": ["A learned potential took the relaxation's first steps, and DFT finished it. No distortion of lower symmetry was looked for, except any that an order of spins or orbitals brings, so the crystal may be unstable against one.", "The values with spin–orbit coupling rest on a further run, with no atom moved and the spins started along c. All the others leave it out.", "The hull is built from a list of measured and predicted phases of these elements, in the same method. Most of those were relaxed by a learned potential and then loosely by DFT, which in a few left the potential's cell as it was.", "The states at the Fermi level are averaged over about 0.1 eV.", "The formation energy is relative to bcc Ba, rhombohedral Sb and trigonal Te.", "Our list of phases has no other structure of this formula, so none was compared."], "caution": "Some of these results are doubtful; see the notes after them.", "values": {"formation_energy_eV_per_atom": -1.581, "energy_above_hull_meV_per_atom": 115, "cohesive_energy_eV_per_atom": 3.97, "band_gap_eV": 0.0, "states_at_fermi_level_per_eV_per_atom": 0.25, "unenhanced_sommerfeld_coefficient_mJ_per_K2_per_mol_of_atoms": 0.6, "density_g_per_cm3": 4.85, "volume_Å3_per_atom": 45.26, "magnetic_order": "ferromagnetic", "kind_of_order_is_decided_in_this_method": true, "net_moment_μB_per_formula_unit": 0.94, "formation_energy_with_spin_orbit_eV_per_atom": -1.579, "band_gap_with_spin_orbit_eV": 0.0, "states_at_fermi_level_with_spin_orbit_per_eV_per_atom": 0.25, "dimensions_of_bonding": 3, "is_polar": false, "nearest_neighbours_Å": {"Ba–Te": 3.41, "Ba–Sb": 3.48}, "neighbours": {"Ba": "3 Te (1 at 3.41 and 2 at 3.47 Å) and 2 Sb at 3.48 and 3.89 Å [BaTe₃, with angles of 86 and 103°]", "Sb": "8 Ba (4 at 3.48 and 4 at 3.89 Å)", "Te": "6 Ba (2 at 3.41 and 4 at 3.47 Å) [TeBa₆ octahedron, angles 72 to 108°]"}, "lowest_mixture_of_other_formulas": [{"formula": "Ba4Sb2Te", "space_group": "I-42d", "share_of_atoms": 0.5, "formation_energy_eV_per_atom": -1.582, "structure_is_from": "our own calculations"}, {"formula": "BaTe", "space_group": "Fm-3m", "share_of_atoms": 0.429, "formation_energy_eV_per_atom": -2.114, "structure_is_from": "the Materials Project"}, {"formula": "Ba", "share_of_atoms": 0.071}], "energy_above_that_mixture_meV_per_atom": 115}, "structure": {"origin_choice": 2, "cell": {"a": 10.911, "c": 10.646}, "sites": [["Ba", "16h", 0, 0.0629, 0.186], ["Sb", "4a", 0, 0.75, 0.125], ["Te", "8d", 0, 0, 0.5]], "relaxed_in": "r²SCAN+rVV10", "before_relaxation": {"source": "a calculated one from the Alexandria database", "space_group": "I4_1/amd", "origin_choice": 2, "cell": {"a": 11.001, "c": 10.796}, "sites": [["Ba", "16h", 0, 0.0618, 0.1885], ["Sb", "4a", 0, 0.75, 0.125], ["Te", "8d", 0, 0, 0.5]]}}, "notes_on_the_results": {"notes": ["Through its 3 Te, Ba shares edges with 3 Ba, and corners with 9 Ba (Ba–Te–Ba 88 to 180°). That count leaves out Sb.", "DFT often gives a metal weak moments that the real one lacks, so this one's may not be real.", "It has no gap, as the valence and conduction bands overlap, by at least 0.25 eV.", "With spin–orbit coupling it has no gap, as the valence and conduction bands, of both spins together, overlap by at least 0.25 eV. Without it there is none, as they overlap by at least 0.25 eV. The two overlaps come from different k-points, so a change in them needn't all be the coupling's."]}, "run_times": {"relaxation_and_ground_state": ["The learned potential PET-MAD, first guess at the structure, which DFT may not use (14 atoms): 15 s on 4 vCPUs (AMD EPYC).", "r²SCAN+rVV10 single point, 2 runs (14 atoms): 14 s (4×4×4 k-mesh, light settings) and 41 s (3×3×3 k-mesh, spin-polarised) on 4 vCPUs (Intel Xeon).", "r²SCAN+rVV10 single point, 7 runs (14 atoms, 4×4×4 k-mesh, spin-polarised, light settings): 9 to 52 s each on 16 vCPUs, summing to 2.6 min.", "r²SCAN+rVV10 relaxation, 4 runs (14 atoms): from 12 s (192 k-points, 2 steps) to 21 s (4×4×4 k-mesh, spin-polarised, 5 steps) on 16 vCPUs, summing to 71 s.", "r²SCAN+rVV10 single point with band energies, 3 runs (14 atoms, 192 k-points, spin-polarised): from 18 s (bands at 12 k-points) to 2.4 min (bands at 60 k-points) on 16 vCPUs, summing to 3.0 min.", "r²SCAN+rVV10 single point with density of states (14 atoms, 3×3×3 k-mesh, 6×6×6 k-mesh for the density of states, spin-polarised): 12 s on 16 vCPUs (AMD EPYC).", "r²SCAN+rVV10+SOC single point with density of states (14 atoms, 3×3×3 k-mesh, 6×6×6 k-mesh for the density of states): 27 s on 16 vCPUs (AMD EPYC).", "r²SCAN+rVV10+SOC single point with band energies (14 atoms, 3×3×3 k-mesh, bands at 16 k-points): 27 s on 16 vCPUs (AMD EPYC).", "Together these used 2.2 vCPU-hours."]}}